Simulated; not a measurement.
{"formula": "WMo6Cr", "space_group": "P4/mmm", "property": "magnetic moments under pressure", "method": {"name": "r²SCAN, from cells of slightly less and more volume with the shape and atoms relaxed, at 0 K", "program": "dft", "known_error": "In our tests of r²SCAN on three strongly magnetic metals, the net moment's fall with pressure was within 12% of the measured one in two of them, but three times too small in YFe₂, and in 29 crystals whose d ln m/d ln V was 1 or more, another meta-GGA found no magnetic order in half, and typically differed by a factor of two in the rest."}, "notes": ["The values leave out spin–orbit coupling.", "The remaining notes are on the crystal's structure and ground state.", "r²SCAN puts the magnetic metals Cr, Fe and Co too low in energy beside many of their compounds, so one that has been made can seem unstable, most of all where that element is among its competing phases.", "r²SCAN can give a metal moments that are too large, or that the real one lacks, and can choose the wrong order."], "values": {"log_moment_slope_with_log_volume": 9.16, "hydrostatic_bulk_modulus_GPa": 251}, "structure": {"cell": {"a": 4.421, "c": 6.245}, "sites": [["W", "1a", 0, 0, 0], ["Mo", "1b", 0, 0, 0.5], ["Mo", "1c", 0.5, 0.5, 0], ["Mo", "4i", 0, 0.5, 0.2528], ["Cr", "1d", 0.5, 0.5, 0.5]], "relaxed_in": "r²SCAN", "starting_structure": "a calculated one from the Open Quantum Materials Database"}, "ground_state": {"method": "r²SCAN", "program": "dft", "energy_above_hull_meV_per_atom": 70, "magnetic_order": "ferromagnetic"}, "notes_on_the_results": {"notes": ["With 2% less and more volume (steps of 0.02 in ln V), and the shape and atoms relaxed, in the same magnetic order, the pressure changes by +5.25 and −4.79 GPa, which is a bulk modulus of 251 GPa. Each 1% of volume changes a by 0.34% and c by 0.33%.", "The integral of the spin density's size, which is 0.43 μB per atom, changes by −18.89% when squeezed and by +17.74% when stretched, so d ln m/d ln V is 9.16. The net moment changes by −0.037 and +0.019 μB per formula unit."]}, "run_times": {"this_property": ["r²SCAN relaxation in a fixed cell, 5 runs (8 atoms, 720 k-points, spin-polarised): from 7 s to 34 s (both of those: 1 step) on 16 vCPUs, summing to 2.0 min."]}}